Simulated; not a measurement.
{"formula": "YMgCu2", "space_group": "Fm-3m", "property": "optical response and colour of a metal", "method": {"name": "r²SCAN", "program": "dft", "known_error": "In our tests on 21 metals, its reflectance near 633 nm missed the measured one by 4 percentage points in the median, but by 19 to 28 in copper, TiN and AuAl₂, and in an earlier test by 38 in VN."}, "notes": ["The spectrum is that of independent particles, without local fields or spin–orbit coupling. The free electrons' damping isn't calculated, but taken as 0.1 eV. The transitions between bands are smeared by 0.1 eV, and their lifetimes, which would smooth peaks and dips, are left out.", "A reflectance is a flat surface's at normal incidence, and the colour is that of its mirror reflection in daylight. They and ε are means over polarisations. The film is free-standing and has that mean ε, and the sunlight is AM1.5G. The sphere is far smaller than the wavelength, and a value for a range is a mean over photon energy. The dip is the lowest clear local minimum from 390 to 750 nm, and its place is only rough.", "r²SCAN puts the filled d bands of Cu too high, so any transitions from them begin too low, in a true metal by some tenths of an eV.", "The lowest plasmon is taken as the first energy at which ε₁ rises through zero with an ε₂ under 2, or under 5 if that zero is sharp. The strongest peak of energy loss can lie far higher. Over 8 eV ε₁ often grazes zero, so the plasmon can be many eV wide, and another zero could have counted. Its energy hasn't been tested against measurement."], "caution": "The crystal's structure or ground state is in some doubt; see the notes after the results.", "structure": {"cell": {"a": 6.618}, "sites": [["Y", "4a", 0, 0, 0], ["Mg", "4b", 0.5, 0.5, 0.5], ["Cu", "8c", 0.25, 0.25, 0.25]], "relaxed_in": "r²SCAN", "starting_structure": "a calculated one from the Alexandria database"}, "values": {"unscreened_plasma_energy_of_free_electrons_eV": 5.61, "lowest_plasmon_eV": 12.78, "interband_onset_eV": null, "reflectance_percent": {"450 nm": 25, "550 nm": 55, "633 nm": 71, "650 nm": 72}, "permittivity_at_633_nm": {"ε1": -8.7, "ε2": 6.1}, "dip_in_reflectance": {"wavelength_nm": 460, "reflectance_percent": 25}, "interband_ε2": {"0.5 eV": 66, "0.75 eV": 37, "1 eV": 18, "1.25 eV": 11, "1.5 eV": 10, "2 eV": 5.4, "3 eV": 9.3, "5 eV": 6.0}, "plasmonic_quality_−ε1/ε2_at_633_nm": 1.4, "colour_CIELAB": {"L*": 79, "a*": 7, "b*": 33, "C*": 33}, "sunlight_absorbed_by_an_opaque_piece_percent": 32, "daylight_through_a_10_nm_film_percent": 58, "absorption_of_a_small_sphere_in_water_um2_per_um3": {"400 to 700 nm": 31, "700 to 1350 nm": 4.6}, "mean_interband_ε2_from_800_to_2500_nm": 25}, "ground_state": {"method": "r²SCAN", "program": "dft", "energy_above_hull_meV_per_atom": 41, "magnetic_order": "none"}, "notes_on_the_results": {"notes": ["The mean ε₁ first rises through zero at 2.56 eV, but with an ε₂ of 4.5 that is too damped to count as a plasmon. With such a loss a zero counts only if its width is under a fifth of its energy, and this one's width is 0.73 eV. The lowest zero that is sharp, or has little loss, is the plasmon at 12.78 eV.", "Up to 8 eV, the mean ε₂ of the transitions between bands has a local peak of 11 at 3.2 eV. It is already over 1 at 0.3 eV, the lowest energy that is looked at, so no onset is given. A clear window, in which it stays under 1 just above the plasmon, is looked for only where the plasmon lies under 5 eV.", "Between 0.5 and 5 eV, a small sphere of it in water absorbs with its most prominent peak at 2.32 eV, where its cross-section for each volume is 54 μm² per μm³ and ε is −3.0 + 4.5i. By 5 eV that cross-section has risen further, to 73. The sphere's plasmon needs ε₁ near −3.5 and a small ε₂.", "The remaining notes are on the crystal's structure and ground state.", "Another structure of this formula, one built by analogy with a form of CeMgCu₂, in space group P6_3/mmc, lies 21 meV per atom below the crystal."]}, "run_times": {"this_property": ["r²SCAN single point with independent-particle optics (4 atoms, 9×9×9 k-mesh, 58 bands, k·p interpolation between the k-points): 22 s on 4 vCPUs (AMD EPYC)."]}}